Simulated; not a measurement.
{"formula": "CeCuSn", "space_group": "P6_3mc", "property": "relaxed structure and formation energy", "method": {"name": "r²SCAN", "program": "dft", "known_error": "On alloys and other crystals with few anions or none in our tests, it missed measured formation enthalpies by 0.05 eV per atom and volumes by 1.5% on average. Its competing phases and elements may have used any of our builds. Put on one zero, their energies agreed within 0.13 meV per atom in nine of ten, but about one magnetic run in fifty ended in another state."}, "notes": ["A learned potential took the relaxation's first steps, and DFT finished it. No distortion of lower symmetry was looked for, except any that an order of spins or orbitals brings, so the crystal may be unstable against one.", "The values with spin–orbit coupling rest on a further run, with no atom moved and the spins started along c. All the others leave it out.", "The hull is built from a list of measured and predicted phases of these elements, in the same method. Most of those were relaxed by a learned potential and then loosely by DFT, which in a few left the potential's cell as it was.", "In our tests the cohesive energies of 22 transition metals missed by 0.4 eV per atom on average, and a compound carries its elements' errors in proportion.", "The formation energy is relative to fcc Ce, fcc Cu and grey Sn.", "r²SCAN leaves the 4f electron of trivalent Ce at the Fermi level, which can make an insulator a metal. A partly filled 4f shell has several states in r²SCAN, and a calculation can end in one that is up to 0.1 eV per atom above the lowest. r²SCAN puts grey tin, the reference for Sn, about 0.1 eV per atom too far below white tin, the metal (against the real difference in Mehl et al., arXiv:2010.07168). So a metal's formation energy can be about 0.1 eV too high for each Sn atom, as our fit to measured intermetallics also finds, with a wide scatter. That changes its energy above the hull only where elemental Sn is a competing phase.", "r²SCAN can give a metal moments that are too large, or that the real one lacks, and can choose the wrong order.", "The moment on Ce is the spin alone, without the orbital moment, which opposes the spin and is usually larger."], "caution": "Some of these results are doubtful; see the notes after them.", "values": {"formation_energy_eV_per_atom": -0.606, "energy_above_hull_meV_per_atom": 0, "cohesive_energy_eV_per_atom": 4.32, "band_gap_eV": 0.0, "states_at_fermi_level_per_eV_per_atom": 0.05, "unenhanced_sommerfeld_coefficient_mJ_per_K2_per_mol_of_atoms": 0.11, "density_g_per_cm3": 7.53, "volume_Å3_per_atom": 23.69, "magnetic_order": "antiferromagnetic", "kind_of_order_is_decided_in_this_method": true, "net_moment_μB_per_formula_unit": 0.0, "formation_energy_with_spin_orbit_eV_per_atom": -0.605, "band_gap_with_spin_orbit_eV": 0.0, "states_at_fermi_level_with_spin_orbit_per_eV_per_atom": 0.05, "dimensions_of_bonding": 3, "is_polar": true, "nearest_neighbours_Å": {"Cu–Sn": 2.7, "Ce–Cu": 3.08}, "neighbours": {"Ce": "6 Cu (3 at 3.08 and 3 at 3.53 Å), 6 Sn (3 at 3.22 and 3 at 3.36 Å) and 2 Ce at 3.89 Å", "Cu": "4 Sn (3 at 2.70 and 1 at 3.38 Å) and 6 Ce (3 at 3.08 and 3 at 3.53 Å)", "Sn": "4 Cu (3 at 2.70 and 1 at 3.38 Å) and 6 Ce (3 at 3.22 and 3 at 3.36 Å)"}, "lowest_mixture_of_other_formulas": [{"formula": "Ce3Cu4Sn4", "space_group": "Immm", "share_of_atoms": 0.473, "formation_energy_eV_per_atom": -0.538, "structure_is_from": "the Materials Project"}, {"formula": "Ce4Sn3", "space_group": "I-43d", "share_of_atoms": 0.301, "formation_energy_eV_per_atom": -0.813, "structure_is_by_analogy": true}, {"formula": "CeCu5Sn", "space_group": "Pnma", "share_of_atoms": 0.226, "formation_energy_eV_per_atom": -0.242, "structure_is_from": "the Materials Project"}], "energy_above_that_mixture_meV_per_atom": -52}, "measured": ["The measured magnetic order is antiferromagnetic, with k = (0.115, 0, 0), at 1.6 K, by neutron diffraction, on a single crystal (Chang et al., Journal of Applied Physics, 2005).", "The measured Néel temperature is 8.6 K, from the heat capacity, on a polycrystal (Yang et al., Journal of Applied Physics, 1991).", "A real order can be non-collinear, or repeat over a longer distance than any of the few arrangements that are calculated.", "Measured: saturation moment per atom 0.3333 μB (in a saturating field, 5 K, VSM magnetisation at 80 kOe).", "Measured on CeCuSn (P63/mmc): volume 23.84 Å³/atom (diffraction)."], "structure": {"cell": {"a": 4.594, "c": 7.778}, "sites": [["Ce", "2a", 0, 0, 0], ["Cu", "2b", "1/3", "2/3", 0.2006], ["Sn", "2b", "1/3", "2/3", 0.7661]], "relaxed_in": "r²SCAN", "before_relaxation": {"source": "a calculated one from the Materials Project", "space_group": "P6_3mc", "cell": {"a": 4.583, "c": 7.687}, "sites": [["Ce", "2a", 0, 0, 0], ["Cu", "2b", "1/3", "2/3", 0.193], ["Sn", "2b", "1/3", "2/3", 0.7624]]}}, "notes_on_the_results": {"notes": ["The states at the Fermi level are averaged over about 0.1 eV. Its bands overlap so little that this average may be what gives it most of them, so they and the Sommerfeld coefficient are only rough.", "Another structure of this formula, one from OQMD in space group F-43m, is level with the crystal, and its volume is about 3% larger.", "The relaxed crystal is itself among the listed phases, one from the Materials Project, and the Materials Project or the COD lists a sample in its space group.", "It has no gap, as the valence and conduction bands overlap, by at least 0.14 eV.", "With spin–orbit coupling it has no gap, as the valence and conduction bands overlap by at least 0.13 eV. Without it there is none, as they overlap by at least 0.14 eV. The two overlaps come from different k-points, so a change in them needn't all be the coupling's."]}, "run_times": {"relaxation_and_ground_state": ["r²SCAN single point, 9 runs (6 atoms): from 10 s (405 k-points, light settings) to 39 s (1,008 k-points, spin-polarised) on 4 vCPUs (AMD EPYC), summing to 3.2 min.", "r²SCAN single point, 2 runs (12 atoms, spin-polarised): 26 s (250 k-points, light settings) and 44 s (504 k-points) on 16 vCPUs (AMD EPYC).", "r²SCAN relaxation, 2 runs (6 atoms, 320 k-points, spin-polarised): 13 s (2 steps) and 17 s (6 steps) on 16 vCPUs (AMD EPYC).", "r²SCAN single point (6 atoms, 405 k-points, spin-polarised, light settings): 2.3 min on 4 vCPUs (AMD EPYC).", "r²SCAN single point, 4 runs (spin-polarised, light settings): from 72 s (12 atoms, 243 k-points) to 27 min (24 atoms, 216 k-points) on 16 vCPUs (AMD EPYC), summing to 32 min.", "r²SCAN single point with band energies, 2 runs (12 atoms, 504 k-points, spin-polarised): 37 s (bands at 8 k-points) and 70 s (bands at 141 k-points) on 16 vCPUs (AMD EPYC).", "r²SCAN single point with density of states (12 atoms, 72 k-points, 576-point k-mesh for the density of states, spin-polarised): 42 s on 16 vCPUs (AMD EPYC).", "r²SCAN+SOC single point with density of states (12 atoms, 72 k-points, 576-point k-mesh for the density of states): 76 s on 16 vCPUs (AMD EPYC).", "r²SCAN+SOC single point with band energies (12 atoms, 72 k-points, bands at 13 k-points): 50 s on 16 vCPUs (AMD EPYC).", "Together these used 10 vCPU-hours."]}}